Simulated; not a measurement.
{"material": "amorphous Sb₁₁Se₈₉", "family": "selector and phase-change alloys", "design": {"base": "Se", "second": "Sb", "second_percent": 11, "third": null, "third_percent": 0, "fourth": null, "fourth_percent": 0}, "nominal_atomic_percent": {"Sb": 11.0, "Se": 89.0}, "method": "One cell of this glass. A learned potential (a NEP) made a melt of about 100 atoms at 1400 K. The DFT code then cooled it on r²SCAN+rVV10's own forces, from 1200 to 300 K at 14 K/ps under 0.3 GPa, at Γ, with large-core PAW datasets, a cutoff of 300 eV, a smearing of 0.15 eV, steps of 10 fs and a loose convergence of the electrons. It then relaxed the atoms and the volume at 0 K, with its usual datasets. One cell's values scatter about the glass's. The load was chosen to bring six trial glasses near their measured densities when a learned potential cooled them. So fast a quench leaves more disorder than a real glass has, and the composition may really crystallise or unmix. The DFT code calculated the cells in r²SCAN+rVV10 at Γ, without spin. A cell counts as relaxed if no force is over 0.15 eV/Å. A learned potential proposes how the ions follow a strain or a field, and directions in which it slides are pinned. That can leave one cell's modulus a fifth too high. The moduli are Voigt's averages, an upper bound. Neighbours are counted within 0.4 Å of the sum of their covalent radii but not across four-membered rings, and their means are over the atoms. The mean bond length averages each kind of bond's median. The formation energy is from the elements' crystals, in the same build and at the same cutoff but on their own k-meshes, with no correction. The electrons' responses are plain r²SCAN's. ε∞ and the Born charges are by perturbation theory, on a shifted 2×2×2 mesh. The spectrum is the DFT code's, of independent electrons on a 2×2×2 mesh, with the empty bands raised by HSE06's shift. Tauc's line is fitted where α is 100,000 to 400,000 per cm. The index is at 1550 nm, from that spectrum alone. The index leaves out the defects' absorption, below the Tauc gap or under 0.25 eV in r²SCAN. From that cut up to the foot of the range of Tauc's fit, or to 0.2 eV above the cut if that is higher, ε₂ is capped by a curve of Tauc's form, (1 − cut/E)², which is scaled to meet the spectrum there, so that ε₂ falls to zero with no step. That shape is a choice. The cut, and the share of ε₂ that the cap keeps, are the whole glass's. A nearly gapless cell's index can be a fifth from the others'.", "check_against_measurements": "None of these values has been checked against measurements.", "atoms_in_the_cell": {"Sb": 10, "Se": 88}, "density_g_per_cm3": 4.239, "youngs_modulus_gpa": null, "mean_coordination": 2.102, "mean_bond_length_angstrom": 2.43, "formation_energy_ev_per_atom": 0.019, "static_dielectric_constant": 8.352, "refractive_index": 2.575, "tauc_gap_ev": 1.75, "bulk_modulus_gpa": null, "shear_modulus_gpa": null, "electronic_dielectric_constant": 6.809, "hse06_gap_between_levels_at_gamma_ev": 1.923, "failures": [], "structure_relaxed_by_dft": {"cubic_cell_side_angstrom": 14.734, "positions_angstrom": {"Sb": [[13.183, 0.103, 7.254], [7.879, 4.045, 6.536], [9.546, 6.854, 8.219], [2.075, 1.86, 11.43], [11.05, 11.749, 9.309], [7.155, 1.047, 8.687], [8.438, 6.414, 12.4], [11.804, 13.234, 1.56], [3.582, 13.702, 6.359], [8.157, 6.307, 3.075]], "Se": [[2.31, 4.378, 10.894], [14.431, 11.782, 5.464], [14.706, 9.86, 9.653], [3.164, 0.9, 9.244], [12.32, 14.645, 11.133], [4.384, 1.447, 12.552], [8.76, 1.606, 6.678], [12.922, 10.92, 1.867], [12.143, 3.801, 7.696], [1.056, 1.477, 5.447], [4.257, 4.777, 2.133], [6.884, 9.758, 12.369], [8.99, 13.557, 3.903], [5.127, 5.635, 7.992], [10.733, 6.846, 5.884], [4.083, 2.7, 14.546], [14.085, 14.519, 1.683], [0.293, 8.361, 7.831], [3.028, 13.446, 10.111], [3.57, 5.963, 0.209], [10.953, 4.316, 1.887], [9.185, 10.86, 1.604], [3.278, 11.971, 4.414], [1.139, 12.852, 3.954], [8.646, 8.742, 11.167], [9.058, 1.324, 1.186], [2.294, 5.509, 5.169], [13.053, 12.435, 10.868], [11.654, 7.47, 9.632], [6.039, 7.252, 4.268], [14.449, 4.401, 13.58], [2.257, 7.227, 8.372], [11.437, 5.512, 10.978], [4.839, 8.877, 11.709], [3.365, 14.351, 1.929], [7.293, 5.273, 0.831], [3.339, 1.19, 5.005], [1.791, 9.058, 1.61], [11.048, 4.485, 5.73], [7.103, 0.54, 0.136], [1.897, 11.176, 12.402], [11.317, 13.28, 4.12], [0.941, 2.686, 7.522], [3.836, 8.229, 0.758], [13.722, 1.079, 9.645], [1.529, 8.875, 12.759], [10.905, 13.784, 7.731], [1.418, 12.347, 14.342], [7.092, 7.366, 14.422], [10.939, 6.288, 13.139], [14.344, 4.603, 7.3], [6.426, 5.867, 9.98], [4.06, 10.114, 9.841], [5.416, 3.446, 7.216], [1.848, 8.974, 3.949], [5.767, 9.435, 3.438], [4.983, 13.082, 11.356], [6.524, 12.256, 9.75], [0.016, 4.87, 11.302], [13.03, 7.299, 0.902], [8.296, 13.78, 9.906], [7.383, 10.733, 4.509], [2.347, 4.081, 3.306], [0.645, 7.084, 4.635], [14.173, 8.715, 11.625], [8.619, 9.247, 7.795], [5.607, 4.054, 11.308], [9.951, 9.364, 14.683], [0.072, 12.814, 7.549], [12.123, 10.069, 7.579], [8.597, 1.104, 3.495], [7.341, 4.035, 3.988], [10.175, 10.07, 6.222], [12.329, 6.059, 2.746], [7.087, 11.559, 0.774], [13.42, 10.545, 14.342], [11.254, 10.726, 13.33], [8.756, 2.764, 9.818], [0.301, 6.234, 0.236], [6.165, 13.836, 6.09], [6.559, 11.549, 6.577], [7.645, 13.205, 13.916], [12.068, 2.419, 2.584], [7.652, 2.958, 11.864], [13.346, 1.745, 0.663], [3.724, 12.794, 0.229], [2.371, 1.489, 0.865], [4.036, 8.717, 7.951]]}}, "notes_on_the_results": {"why_null": "Values of youngs_modulus_gpa, bulk_modulus_gpa and shear_modulus_gpa that aren't known to be sound are left out."}, "run_times": ["melt and quench on a learned NEP in LAMMPS, and an anneal on PET-MAD-S 1.6, of which only 4 hot melts are used here, 6 runs (97 to 104 atoms): 907 to 1,005 s each on 4 vCPUs (AMD EPYC).", "r²SCAN+rVV10 dynamics in the DFT code, for one of a quench's four stages, 16 runs (97 to 104 atoms): 2,729 to 6,317 s each on 16 vCPUs (Intel Xeon).", "r²SCAN+rVV10 relaxation, 4 runs (97 to 104 atoms): 154 to 440 s each on 8 vCPUs (AMD EPYC, Intel Xeon).", "r²SCAN+rVV10 elastic constants in the DFT code, with the ions' moves proposed by the learned potential PET-MAD-S 1.6, 4 runs (97 to 104 atoms): 200 to 501 s each on 16 vCPUs (AMD EPYC, Intel Xeon).", "r²SCAN optical spectrum and HSE06 levels in the DFT code, 4 runs (97 to 104 atoms): 243 to 378 s each on 16 vCPUs (Intel Xeon).", "r²SCAN response to a field in the DFT code, 4 runs (97 to 104 atoms): 387 to 1,143 s each on 16 vCPUs (AMD EPYC, Intel Xeon).", "r²SCAN+rVV10 force constants in the DFT code, along moves proposed by the learned potential PET-MAD-S 1.6, 4 runs (97 to 104 atoms): 132 to 204 s each on 16 vCPUs (AMD EPYC, Intel Xeon)."]}